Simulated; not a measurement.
{"material": "amorphous Si₈₉Al₆B₅ oxynitride with 74% N", "family": "silicate glasses and oxynitrides", "design": {"base": "Si", "second": "B", "second_percent": 5, "third": "Al", "third_percent": 6, "fourth": null, "fourth_percent": 0, "nitrogen": 74}, "nominal_atomic_percent": {"Al": 2.48, "B": 2.07, "N": 43.42, "O": 15.25, "Si": 36.78}, "method": "One cell of this glass, which learned potentials quenched from the melt and DFT then relaxed. One cell's values scatter about the glass's. Springs kept the hot anions from pairing. So fast a quench leaves more disorder than a real glass has, and the composition may really crystallise or unmix. VASP then calculated the cells in r²SCAN+rVV10 at one k-point, without spin. A cell counts as relaxed if no force is over 0.15 eV/Å. A learned potential proposes how the ions follow a strain or a field, and directions in which it slides are pinned. That can leave one cell's modulus a fifth too high. The moduli are Voigt's averages, an upper bound. Neighbours are counted within 1.32 times the cation's usual distance to its three nearest anions, and their means are over the cations. The mean bond length averages each kind of bond's median. The formation energy is from the elements' crystals and molecules, whose runs had their own cutoff and k-meshes, with no correction. The electrons' responses are plain r²SCAN's. The spectrum is of independent electrons on a finer mesh, with the empty bands raised by HSE06's shift. Tauc's line is fitted where α is 30,000 to 200,000 per cm, and no gap is given where it ends well below the cells' lowest transitions. The index is at 633 nm, from ε∞ in a finite field, with that spectrum's dispersion.", "check_against_measurements": {"summary": "Against measurements on dense films and bulk glasses of oxides and oxynitrides, this method's mean error, and its root-mean-square error in a change, were: density 1% low and 5% (45 cases); Young's modulus 18% low and 21% (29 cases); index 1% high and 3% (34 cases); dielectric constant κ 3% low and 37% (76 cases); Tauc gap 13% low and 23% (31 cases, and 1 with no value). Over amorphous materials of all sorts, they were 1% high and 2% for 50 bond lengths, and 1% high and 13% for 53 coordination numbers. No formation energy or thermal conductivity was compared.", "properties": {"density": {"bar": "met", "least_change_taken_as_resolved": "12%"}, "Young's modulus": {"bar": "missed, with an error in a change of 21% (23% among films), against a bar of 11% and 64% for predicting no change", "least_change_taken_as_resolved": "26%"}, "refractive index": {"bar": "missed, with an error in a change of 4.1% among films, against a bar of 3.5% and 19% for predicting no change", "least_change_taken_as_resolved": "7%"}, "dielectric constant κ": {"bar": "missed, with an error in a change of 37% (45% among films), against a bar of 15% and 90% for predicting no change", "least_change_taken_as_resolved": "45%"}, "Tauc gap": {"bar": "missed, with an error in a change of 23%, against a bar of 9% and 39% for predicting no change", "least_change_taken_as_resolved": "26%"}, "mean bond length": {"bar": "missed, with an error in a change of 2.7% among films, against a bar of 2% and 22% for predicting no change", "least_change_taken_as_resolved": "4%"}, "mean coordination number": {"bar": "missed, with an error in a change of 13% (15% among films), against a bar of 10% and 69% for predicting no change", "least_change_taken_as_resolved": "17%"}}}, "atoms_in_the_cell": {"Al": 2, "B": 2, "N": 42, "O": 15, "Si": 36}, "density_g_per_cm3": 2.777, "youngs_modulus_gpa": 190.96, "mean_coordination": 4.0, "mean_bond_length_angstrom": 1.715, "formation_energy_ev_per_atom": -1.493, "static_dielectric_constant": 7.128, "refractive_index": 1.86, "tauc_gap_ev": 5.09, "bulk_modulus_gpa": 126.483, "shear_modulus_gpa": 76.483, "electronic_dielectric_constant": 3.381, "hse06_gap_between_levels_at_gamma_ev": 4.899, "failures": [], "structure_from_the_learned_potential": {"cubic_cell_side_angstrom": 10.462, "positions_angstrom": {"Al": [[5.228, 1.653, 6.138], [1.584, 7.632, 1.035]], "B": [[7.502, 3.036, 10.09], [7.458, 0.616, 9.822]], "N": [[0.963, 9.634, 5.0], [8.384, 8.263, 6.793], [4.702, 0.204, 10.194], [8.957, 7.771, 3.862], [6.933, 3.622, 3.789], [4.428, 3.065, 10.141], [10.028, 2.55, 1.941], [5.291, 5.479, 5.079], [9.375, 0.343, 6.718], [6.64, 6.07, 2.45], [8.944, 1.738, 4.344], [4.678, 1.526, 2.046], [3.185, 8.59, 0.845], [10.197, 4.686, 0.252], [2.178, 3.208, 1.389], [6.802, 1.86, 9.413], [7.774, 5.948, 10.142], [6.453, 6.433, 7.669], [1.266, 4.242, 6.671], [9.391, 5.789, 7.876], [6.342, 7.905, 10.438], [8.556, 8.087, 1.192], [3.954, 4.95, 7.608], [0.708, 8.594, 2.347], [4.122, 7.088, 3.031], [7.132, 1.896, 6.215], [5.463, 9.491, 2.461], [6.173, 8.021, 4.67], [2.811, 9.072, 8.564], [4.607, 4.248, 2.464], [4.89, 0.4, 4.773], [2.825, 4.936, 4.171], [7.516, 9.959, 4.776], [8.785, 3.72, 6.271], [7.17, 0.166, 0.702], [2.291, 4.738, 9.419], [2.032, 5.891, 1.509], [8.327, 3.545, 9.029], [0.37, 9.252, 7.939], [0.029, 5.626, 5.083], [8.177, 9.942, 9.177], [7.543, 3.593, 1.035]], "O": [[2.734, 1.974, 3.594], [1.786, 6.727, 7.512], [0.777, 3.325, 4.024], [5.026, 5.666, 9.923], [9.029, 10.227, 2.546], [3.019, 9.853, 3.145], [8.018, 6.185, 5.437], [9.194, 5.167, 2.767], [1.564, 0.904, 7.183], [0.792, 0.808, 2.893], [0.888, 7.514, 9.915], [6.226, 3.914, 7.312], [4.632, 1.482, 7.773], [2.012, 0.457, 9.973], [4.402, 2.954, 5.35]], "Si": [[7.956, 3.028, 4.886], [10.07, 4.818, 6.571], [4.012, 4.54, 9.308], [3.911, 2.94, 1.359], [5.561, 0.271, 1.245], [7.358, 6.867, 1.096], [4.005, 8.61, 2.29], [5.055, 1.657, 9.299], [6.313, 6.529, 9.392], [7.615, 9.058, 0.129], [4.375, 4.18, 4.38], [9.059, 9.503, 7.776], [1.325, 2.477, 2.727], [9.195, 6.106, 4.133], [3.91, 0.908, 3.488], [9.474, 8.657, 2.496], [1.703, 10.408, 8.47], [9.058, 5.07, 9.445], [3.218, 5.658, 2.66], [1.482, 7.953, 8.497], [3.29, 9.735, 10.087], [5.949, 9.667, 4.181], [9.573, 1.231, 2.88], [5.435, 5.262, 6.803], [1.344, 9.732, 3.437], [9.238, 3.979, 1.563], [1.362, 4.535, 4.911], [7.649, 3.122, 7.453], [8.075, 6.621, 7.073], [0.534, 10.348, 6.356], [6.511, 4.296, 2.355], [7.855, 8.308, 5.087], [8.26, 0.753, 5.542], [5.628, 6.671, 3.859], [1.482, 4.611, 0.466], [2.245, 5.165, 7.723]]}}, "structure_relaxed_by_dft": {"cubic_cell_side_angstrom": 10.461, "positions_angstrom": {"Al": [[5.216, 1.643, 6.137], [1.593, 7.633, 1.024]], "B": [[7.51, 3.036, 10.09], [7.462, 0.615, 9.809]], "N": [[0.959, 9.629, 4.987], [8.393, 8.257, 6.795], [4.711, 0.213, 10.195], [8.965, 7.772, 3.863], [6.906, 3.625, 3.805], [4.434, 3.069, 10.147], [10.026, 2.554, 1.952], [5.287, 5.48, 5.084], [9.377, 0.348, 6.717], [6.634, 6.068, 2.449], [8.925, 1.74, 4.338], [4.675, 1.528, 2.052], [3.192, 8.595, 0.841], [10.196, 4.691, 0.259], [2.175, 3.209, 1.388], [6.811, 1.861, 9.383], [7.759, 5.941, 10.132], [6.446, 6.446, 7.667], [1.262, 4.233, 6.678], [9.389, 5.783, 7.878], [6.341, 7.917, 10.439], [8.551, 8.09, 1.195], [3.951, 4.941, 7.607], [0.709, 8.597, 2.33], [4.12, 7.087, 3.032], [7.121, 1.895, 6.218], [5.468, 9.495, 2.464], [6.182, 8.02, 4.66], [2.819, 9.077, 8.561], [4.603, 4.247, 2.471], [4.885, 0.391, 4.778], [2.828, 4.927, 4.171], [7.508, 9.957, 4.8], [8.771, 3.723, 6.282], [7.176, 0.186, 0.699], [2.292, 4.733, 9.422], [2.031, 5.891, 1.506], [8.348, 3.537, 9.038], [0.379, 9.247, 7.929], [0.03, 5.61, 5.082], [8.189, 9.937, 9.177], [7.535, 3.59, 1.036]], "O": [[2.73, 1.965, 3.59], [1.794, 6.72, 7.507], [0.78, 3.314, 4.034], [5.009, 5.683, 9.923], [9.025, 10.226, 2.554], [3.021, 9.85, 3.138], [8.021, 6.194, 5.433], [9.195, 5.172, 2.767], [1.575, 0.902, 7.166], [0.79, 0.804, 2.883], [0.897, 7.51, 9.903], [6.224, 3.919, 7.337], [4.619, 1.474, 7.771], [2.025, 0.474, 9.961], [4.397, 2.946, 5.348]], "Si": [[7.95, 3.036, 4.895], [10.062, 4.81, 6.573], [4.012, 4.54, 9.307], [3.908, 2.942, 1.368], [5.565, 0.28, 1.251], [7.358, 6.863, 1.092], [4.018, 8.605, 2.282], [5.055, 1.661, 9.295], [6.299, 6.543, 9.387], [7.614, 9.07, 0.136], [4.386, 4.174, 4.378], [9.065, 9.5, 7.769], [1.323, 2.477, 2.727], [9.204, 6.113, 4.137], [3.91, 0.904, 3.493], [9.474, 8.657, 2.494], [1.71, 10.41, 8.46], [9.058, 5.071, 9.447], [3.209, 5.661, 2.665], [1.495, 7.955, 8.486], [3.304, 9.739, 10.084], [5.951, 9.664, 4.188], [9.568, 1.233, 2.88], [5.435, 5.264, 6.807], [1.343, 9.731, 3.425], [9.235, 3.984, 1.566], [1.368, 4.523, 4.92], [7.641, 3.106, 7.475], [8.071, 6.617, 7.076], [0.532, 10.352, 6.341], [6.51, 4.294, 2.358], [7.859, 8.303, 5.093], [8.255, 0.757, 5.546], [5.629, 6.667, 3.86], [1.48, 4.608, 0.47], [2.244, 5.153, 7.727]]}}, "run_times": ["melt and quench on the learned potential PET-MAD-S 1.6 (with VASP's single points, to correct its pressure), 6 runs (97 to 99 atoms): 6,144 to 6,675 s each on 4 vCPUs (AMD EPYC).", "r²SCAN+rVV10 relaxation in VASP, 6 runs (97 to 99 atoms): 199 to 785 s each on 16 vCPUs (AMD EPYC, Intel Xeon).", "r²SCAN response to a field in VASP, 4 runs (97 to 99 atoms): 735 to 1,102 s each on 16 vCPUs (AMD EPYC, Intel Xeon).", "r²SCAN+rVV10 force constants in VASP, 4 runs (97 to 99 atoms): 330 to 547 s each on 16 vCPUs (AMD EPYC, Intel Xeon).", "r²SCAN+rVV10 elastic constants in VASP, 6 runs (97 to 99 atoms): 650 to 1,197 s each on 16 vCPUs (AMD EPYC).", "HSE06 levels in VASP, 4 runs (97 to 99 atoms): 119 to 263 s each on 16 vCPUs (AMD EPYC, Intel Xeon).", "r²SCAN optical spectrum in VASP, 4 runs (97 to 99 atoms): 461 to 700 s each on 16 vCPUs (AMD EPYC)."]}